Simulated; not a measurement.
{"formula": "Rb3SnBr7", "space_group": "Cm", "property": "orbital make-up of the electronic states", "method": {"name": "r²SCAN+rVV10, with Löwdin's projections of the states", "program": "our DFT code", "known_error": "In our tests on 61 crystals, our DFT code and VASP agreed within 0.05 eV on a centre and 1 point on a share nine times in ten, but another choice of orbitals often changes a share by 10 to 60% of itself, and typically moves a centre by 0.1 eV, or by 0.3 for an early metal's d and 0.7 for a metal's p."}, "notes": ["Our DFT code projects the states on free atoms' orbitals, made orthogonal by Löwdin's method, and our own script averages over energy, so counts and shares are approximate.", "A shell's centre is the mean energy of the middle 80% of its filled states, over all its element's atoms, and its marks are the means around their 10% and 90% points. Its count includes its share of the bonds, so a formally empty shell has one too.", "Energies are from the valence-band top, and states are counted down to −17 eV. A shell may have gaps between its marks, so its centre is a mean and needn't be a level. Weight in a distant band can pull a mark far out, and the centre too.", "The shares of the highest filled and the lowest empty state are means over any states that are degenerate with them. Those within 0.3 eV can differ, since a flatter band nearby can outweigh that state.", "The rest of the states lies in shells that aren't named, such as most elements' outer s, or in no orbital, as between the atoms. Most metals' empty p shells aren't projected on, so their neighbours' counts and shares take in part of that weight.", "These states are calculated without spin–orbit coupling, which would split Br 4p, Rb 4p and Sn 5p.", "The remaining notes are on the crystal's structure and ground state.", "The gap of a halide in r²SCAN+rVV10 is typically 25 to 35% too narrow, by our tests."], "caution": "The crystal's structure or ground state is in some doubt; see the notes after the results.", "values": {"filled_shells": {"Rb 4p": {"electrons_per_atom": 6.0, "centre_eV": -9.53, "lower_mark_eV": -9.7, "upper_mark_eV": -9.4}, "Sn 5s": {"electrons_per_atom": 1.2, "centre_eV": -7.59, "lower_mark_eV": -14.6, "upper_mark_eV": -6.6}, "Sn 5p": {"electrons_per_atom": 1.9, "centre_eV": null, "lower_mark_eV": null, "upper_mark_eV": -3.2}, "Br 4p": {"electrons_per_atom": 5.5, "centre_eV": -1.36, "lower_mark_eV": -3.3, "upper_mark_eV": -0.3}}, "shares_within_0.3_eV_of_the_valence_band_top_percent": {"Br 4p": 98, "the rest": 2}, "shares_within_0.3_eV_of_the_conduction_band_bottom_percent": {"Br 4p": 56, "Sn 5s": 37, "the rest": 7}, "shares_of_the_highest_filled_state_percent": {"Br 4p": 98, "the rest": 2}, "shares_of_the_lowest_empty_state_percent": {"Br 4p": 48, "Sn 5s": 34, "the rest": 18}}, "structure": {"cell": {"a": 9.538, "b": 10.117, "c": 8.929, "beta": 107.88}, "sites": [["Rb", "2a", 0, 0, 0], ["Rb", "4b", 0.0574, 0.2666, 0.5454], ["Sn", "2a", 0.4835, 0, 0.0587], ["Br", "2a", 0.3488, 0, 0.2863], ["Br", "2a", 0.6158, 0, 0.8407], ["Br", "2a", 0.8677, 0, 0.6063], ["Br", "4b", 0.1572, 0.3136, 0.2112], ["Br", "4b", 0.3025, 0.1809, 0.9015]], "relaxed_in": "r²SCAN+rVV10", "starting_structure": "a calculated one from the Alexandria database"}, "ground_state": {"method": "r²SCAN+rVV10", "program": "our DFT code", "energy_above_hull_meV_per_atom": 87, "magnetic_order": "none"}, "notes_on_the_results": {"notes": ["Part of Sn 5p lies far down, among the s bands, which pull its lower mark down to −14.1 eV, and can pull its centre too, which comes out at −6.07 eV, so neither is given as a value.", "The highest energy at which Rb 4p holds most of the states is −9.30 eV, and the next band begins 2.45 eV above that.", "The remaining notes are on the crystal's structure and ground state.", "The crystal's relaxation moved far from the starting structure."]}, "run_times": {"this_property": ["Our DFT code, r²SCAN+rVV10 single point with density of states (11 atoms, 48 k-points, 448-point k-mesh for the density of states): 55 s on 16 vCPUs (Intel Xeon)."]}}